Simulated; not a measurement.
{"step": "cyclo[CH2CH2CH2CH2CH2CH2CH2CH2]* → cyclo[CH2CH2CH2CH2CH2CH2CH2CH]* + H*", "face": "θ-CuAl₂(001)", "about": "Part of a network of reactions for the thermal atomic layer deposition of CuAl2 on itself. The slab was cut from the crystal at rev-vdW-DF2's lattice (a = 6.044, c = 4.870 Å), and is 7.1 Å thick, with its lowest 55% of atoms held and Al outermost. In rev-vdW-DF2 it had the lowest surface energy of 29 endings of 9 low-index faces that aren't polar, each in its smallest cell, at chemical potentials midway between those of the film's equilibria with its two neighbouring solids. In rev-vdW-DF2's tests of this slab with Cl, CO and an adatom, a finer k-mesh than the energies' moved an energy of adsorption by up to 0.07 eV (5.8%), a wider cell (where the site was the same) by 0.02 eV (1.8%), and more held layers by 0.10 eV (8.0%), where the percentages are of those energies' mean size. The film is taken to be this form of the crystal, though it may grow in another, or be amorphous.", "method": "Plane-wave PAW DFT in our DFT code. rev-vdW-DF2 made the structures and vibrations, from starts that learned potentials proposed, and r²SCAN+rVV10, optB88-vdW and RPBE are single points on those structures. optB88-vdW is close kin to rev-vdW-DF2, so their agreement shows little, and RPBE has no dispersion, so it binds large fragments too weakly. A star marks what is adsorbed. Each fragment is alone in its cell on a clean face, where a film that grows is crowded and rough. Energies are electronic, with no zero-point energy unless they say so. The slab is Al64Cu24, with its lowest 48 atoms held, in a cell of 1.46 nm² by 25 Å, with a dipole correction. Its k-mesh is 3×3 for structures and 3×3 for energies, which are extrapolated from a Gaussian smearing of 0.2 eV. Each energy had a search for lower electronic states. rev-vdW-DF2's also tested for a magnet, and the other methods have spin only where it found one. Wavenumbers are with the slab held still, so by the reduced mass the stretch of a bond to one of its atoms is too low, by up to about half where that atom is much the lighter. Reactants and products are each at their lowest found, and apart, from runs that aren't among those timed here. Free molecules and solids were relaxed in rev-vdW-DF2 too, in cells and meshes of their own, and each method has one cutoff for them and the slab. Atoms count as bonded within 1.22 times the sum of their covalent radii plus 0.1 Å, and hollows of different stacking aren't told apart.", "search": "The learned potential PET-MAD began 18 scans and 40 guesses with the bonds half made, and refined the lowest, which it also tried at 24 other places. Another learned potential climbed from 32 copies of the lowest tops. DFT tried 3 of the lowest paths, and a lower one may exist. Moves between sites and conformers are taken to be faster than the step. One calculator jumped between all these structures, which is the likely cause of any warning on its trajectory's energy.", "known_errors": ["Against 15 barriers of small molecules on Ru, Rh, Ir and NiAl, derived from measurements (three are those of functionals that match molecular beams, one of them RPBE), the mean absolute error was 0.41 eV (46% of the mean size) in rev-vdW-DF2, 0.50 (55%) in r²SCAN+rVV10, 0.35 (39%) in optB88-vdW and 0.16 (18%) in RPBE. On average rev-vdW-DF2 put the 7 from the gas 0.56 eV (77%) too low, the 5 splittings on the surface 0.29 eV (31%) too low and the 3 recombinations 0.28 eV (22%) too high. In rev-vdW-DF2, 29 differences between them of over 0.2 eV (0.87 on average) were 58% off, and 86% had the right sign. So rev-vdW-DF2 missed our pass mark (0.2 eV and 25%, with differences under 50% off and 85% right in sign). RPBE met it. Trends between faces are barely tested. No measured case had a halogen, a precursor or a large ligand, or was on Mo or a silicide.", "A random 162 steps were searched again on PET-MAD alone, about three times as hard and from another seed. In rev-vdW-DF2 its top was over 0.1 eV lower (about 14% of a typical barrier) in 24, and that much higher in 11. Only 10 of the lower ones were converged saddles that lead to the products, and those were at most 0.5 eV lower.", "As a test of the program alone, VASP made r²SCAN+rVV10 single points on the same structures for 1099 steps of smaller fragments without spin. Its barriers differed from our DFT code's by a mean 0.004 eV (0.6% of their mean size), and by at most 0.03."], "outcome": "The top is a saddle that was converged on DFT's forces, with a negative curvature along its mode. DFT relaxations from its two sides gave the structures before and after it. Those could stop at 0.05 eV/Å, so either may be a shelf and no true minimum.", "top_above_the_reactants_eV": {"rev-vdW-DF2": 1.42, "r²SCAN+rVV10": 1.4, "optB88-vdW": 1.49, "RPBE": 1.68, "range": "0.28 eV, 19% of their mean size (0.09 eV without RPBE)"}, "top_above_the_free_molecule_eV": {"rev-vdW-DF2": 0.87, "r²SCAN+rVV10": 0.87, "optB88-vdW": 0.83, "RPBE": 1.92, "range": "1.09 eV, 97% of their mean size (0.04 eV without RPBE)", "signs": "agree"}, "reaction_energy_eV": {"rev-vdW-DF2": 0.36, "r²SCAN+rVV10": 0.45, "optB88-vdW": 0.3, "RPBE": 0.5, "range": "0.20 eV, 50% of their mean size (0.15 eV without RPBE)", "signs": "agree"}, "rates": {"about": "By transition-state theory, at kT/h over the highest in free energy of the top and the two sides, with no tunnelling, diffusion or count of equivalent paths. Where two fragments meet, a constant is per site, and is to be multiplied by both coverages. The adsorbate's atoms vibrate harmonically on a rigid slab, with imaginary modes and those under 50 cm⁻¹ raised to that, which understates the entropy of what is loosely bound.", "°C": [200, 300, 400], "forward": {"rev-vdW-DF2_zero_point_change_to_the_top_eV": -0.19, "rev-vdW-DF2_prefactor_over_the_top_at_300_°C_per_s": "1.4e+12", "log10_rate_constant_per_s": {"rev-vdW-DF2": [-1.0, 1.3, 3.0], "r²SCAN+rVV10": [-0.8, 1.5, 3.2], "optB88-vdW": [-1.8, 0.7, 2.5], "RPBE": [-3.8, -1.0, 1.0], "range": [3.0, 2.5, 2.2], "range_without_RPBE": [1.0, 0.8, 0.7]}}, "backward": {"rev-vdW-DF2_zero_point_change_to_the_top_eV": -0.02, "rev-vdW-DF2_prefactor_over_the_top_at_300_°C_per_s": "9.2e+12", "log10_rate_constant_per_s": {"rev-vdW-DF2": [1.9, 3.9, 5.2], "r²SCAN+rVV10": [3.1, 4.9, 6.1], "optB88-vdW": [0.5, 2.7, 4.2], "RPBE": [0.6, 2.8, 4.3], "range": [2.6, 2.2, 1.9], "range_without_RPBE": [2.6, 2.2, 1.9]}}, "from_the_gas": {"about": "Of an ideal gas that is trapped at every collision, and then either leaves or takes this step, on 15 sites a nm².", "collisions_per_site_and_s_at_10_Pa": [7600.0, 6900.0, 6400.0], "log10_chance_per_collision": {"rev-vdW-DF2": [-12.0, -10.5, -9.5], "r²SCAN+rVV10": [-11.9, -10.5, -9.4], "optB88-vdW": [-11.5, -10.1, -9.1], "RPBE": [-23.1, -19.7, -17.3], "range": [11.6, 9.6, 8.2], "range_without_RPBE": [0.5, 0.4, 0.4]}}}, "in_rev-vdW-DF2": {"apart": {"cyclo[CH2CH2CH2CH2CH2CH2CH2CH2]*": "no bond to the slab", "cyclo[CH2CH2CH2CH2CH2CH2CH2CH]*": "C to 1 Al", "H*": "H to 1 Al"}, "along_the_path": {"before": {"eV_against_the_top_on_the_structures_mesh": -1.38, "parting_C22–H23_Å": 1.11, "bonded": "no bond to the slab"}, "top": {"eV_against_the_top_on_the_structures_mesh": 0.0, "parting_C22–H23_Å": 1.58, "bonded": "C to 1 Al; H to 2 Al"}, "after": {"eV_against_the_top_on_the_structures_mesh": -1.06, "parting_C22–H23_Å": 2.6, "bonded": "C to 1 Al; H to 2 Al"}}, "at_the_top": {"bonds_to_the_slab_Å": {"C22–Al(s)": [2.26], "H23–Al(s)": [1.73, 2.03]}, "own_bonds_Å": {"C1–C4": 1.54, "C4–C7": 1.53, "C7–C10": 1.54, "C10–C13": 1.53, "C13–C16": 1.53, "C16–C19": 1.54, "C1–C22": 1.53, "C19–C22": 1.53}, "bader_charge_e": -0.98, "bader_charges_e": {"C1": 0.05, "C4": 0.04, "C7": 0.04, "C10": 0.04, "C13": 0.05, "C16": 0.05, "C19": 0.03, "C22": -0.36}, "work_function_eV": {"clean": 4.06, "with_it": 3.73}, "largest_move_of_a_slab_atom_Å": 0.34, "wavenumbers_cm-1": "1281i 39 40 49 68 105 145 177 213 224 253 334 360 390 451 492 537 697 733 764 790 839 852 855 890 928 952 976 994 1025 1075 1086 1095 1102 1123 1176 1187 1220 1236 1250 1268 1279 1304 1312 1324 1333 1337 1344 1351 1398 1410 1412 1426 1433 1435 1450 1478 2664 2813 2853 2859 2883 2906 2907 2920 2936 2940 2942 2946 2954 2962 2972", "structure_Å": "C1 0.00 0.00 3.21; H2 0.13 -1.00 2.75; H3 -0.36 -0.21 4.24; C4 1.40 0.64 3.31; H5 2.08 -0.15 3.67; H6 1.76 0.89 2.30; C7 1.58 1.87 4.21; H8 2.66 2.05 4.30; H9 1.23 1.63 5.23; C10 0.90 3.16 3.71; H11 0.73 3.08 2.61; H12 1.59 4.01 3.82; C13 -0.42 3.51 4.40; H14 -0.21 3.77 5.46; H15 -0.82 4.43 3.94; C16 -1.49 2.43 4.36; H17 -1.20 1.57 4.99; H18 -2.41 2.84 4.82; C19 -1.83 1.94 2.94; H20 -2.92 1.77 2.85; H21 -1.63 2.80 2.24; C22 -1.11 0.69 2.42; H23 -0.24 1.42 1.32; H24 -1.88 -0.09 2.25; Al(s) -1.19 0.53 0.16; Al(s) 0.73 2.52 -0.08"}}, "notes": ["In RPBE the reactant lies above the free molecule at this structure, so that method's rates here mean little.", "No barrier was sought between the gas and its adsorbed state."], "run_times": ["a search for a fragment's poses with the learned potential PET-MAD (112 atoms): 568 s on 16 vCPUs (AMD EPYC).", "a search for a step's saddles with the learned potential PET-MAD (112 atoms): 1,049 s on 16 vCPUs (AMD EPYC).", "rev-vdW-DF2 search for a saddle and its ends in our DFT code, with the learned potential PET-MAD choosing the steps, 2 runs (112 atoms): 1,400 to 2,638 s each on 16 vCPUs (AMD EPYC, Intel Xeon).", "rev-vdW-DF2 relaxation of a slab in our DFT code (88 atoms): 45 s on 16 vCPUs (AMD EPYC).", "rev-vdW-DF2 single point on a slab in our DFT code, with a search for lower electronic states, 3 runs (88 to 112 atoms): 29 to 243 s each on 16 vCPUs (AMD EPYC).", "r²SCAN+rVV10 single point on a slab in our DFT code, with a search for lower electronic states, 2 runs (88 to 112 atoms): 112 to 610 s each on 16 vCPUs (AMD EPYC, Intel Xeon).", "optB88-vdW single point on a slab in our DFT code, with a search for lower electronic states, 2 runs (88 to 112 atoms): 32 to 222 s each on 16 vCPUs (AMD EPYC, Intel Xeon).", "RPBE single point on a slab in our DFT code, with a search for lower electronic states, 2 runs (88 to 112 atoms): 34 to 93 s each on 16 vCPUs (AMD EPYC, Intel Xeon).", "searches for saddles and their ends with a learned potential, and not DFT (112 atoms): 33 s on one shared H100.", "rev-vdW-DF2 force constants of an adsorbate by finite differences in our DFT code, 4 runs (112 atoms): 1,064 to 2,868 s each on 16 vCPUs (AMD EPYC, Intel Xeon)."]}